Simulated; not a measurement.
{"formula": "CaY2Cu2", "space_group": "P4/mbm", "property": "plasma frequency and Fermi velocity", "method": {"name": "r²SCAN", "program": "The DFT code and BoltzTraP2 26.3.1", "known_error": "In our tests on 28 metals, its plasma frequencies missed the measured ones by 13% in the median and were mostly too high, most of all in the magnets Fe and FeSn, at 1.7 and 2.6 times the measured."}, "notes": ["BoltzTraP2 interpolated the bands from 236 irreducible k-points. The sums over the Fermi surface are at 300 K, without spin–orbit coupling. The plasma frequency is Drude's, unscreened. All electrons are taken to have one mean free path λ, which isn't calculated. Correlations that make electrons heavier are left out."], "structure": {"cell": {"a": 7.938, "c": 3.852}, "sites": [["Ca", "2a", 0, 0, 0], ["Y", "4h", 0.1576, 0.6576, 0.5], ["Cu", "4g", 0.3804, 0.8804, 0]], "relaxed_in": "r²SCAN", "starting_structure": "a calculated one from the Alexandria database"}, "values": {"plasma_frequency_eV": 2.54, "rms_fermi_velocity_1e5_m_per_s": 2.37, "resistivity_times_mean_free_path_1e-16_ohm_m2": 20.3, "lowest_plasma_frequency_eV": 2.32, "highest_plasma_frequency_eV": 2.92, "resistivity_times_mean_free_path_along_best_axis_1e-16_ohm_m2": 15.8, "resistivity_times_mean_free_path_along_worst_axis_1e-16_ohm_m2": 23.6}, "ground_state": {"method": "r²SCAN", "program": "dft", "energy_above_hull_meV_per_atom": 102, "magnetic_order": "none"}, "notes_on_the_results": {"notes": ["The plasma frequency is 2.32 eV in the ab plane and 2.92 along c, with a root mean square of 2.54. On their own k-mesh, these sums have 1.07 states per eV and atom at the Fermi level.", "The resistivity times λ is 23.6 × 10⁻¹⁶ Ω m² in the ab plane and 15.8 along c, with a harmonic mean of 20.3."]}, "run_times": {"this_property": ["r²SCAN single point with band energies (10 atoms, 180 k-points, bands at 42 k-points): 41 s on 4 vCPUs (Intel Xeon).", "r²SCAN single point with band energies, 4 runs (10 atoms, 180 k-points): from 11 s to 32 s (both of those: bands at 320 k-points) on 16 vCPUs, summing to 81 s.", "BoltzTraP2, band interpolation and Boltzmann transport, 3 runs (10 atoms): from 3 s (9 bands, 42 irreducible k-points) to 3 s (10 bands, 236 irreducible k-points) on 4 vCPUs (AMD EPYC), summing to 9 s.", "Together these used 25 vCPU-minutes."]}}